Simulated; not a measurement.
{"formula": "CaFe6Ga6", "space_group": "Immm", "property": "relaxed structure and formation energy", "method": {"name": "r²SCAN", "program": "dft", "known_error": "On magnetic metals in our tests, it missed measured formation enthalpies by 0.08 eV per atom and volumes by 2% on average. Its competing phases and elements may have used any of our builds. Put on one zero, their energies agreed within 0.13 meV per atom in nine of ten, but about one magnetic run in fifty ended in another state."}, "notes": ["A learned potential took the relaxation's first steps, and DFT finished it. No distortion of lower symmetry was looked for, except any that an order of spins or orbitals brings, so the crystal may be unstable against one.", "The hull is built from a list of measured and predicted phases of these elements, in the same method. Most of those were relaxed by a learned potential and then loosely by DFT, which in a few left the potential's cell as it was.", "In our tests the cohesive energies of 22 transition metals missed by 0.4 eV per atom on average, and a compound carries its elements' errors in proportion.", "The states at the Fermi level are averaged over about 0.1 eV.", "A label such as Fe1 counts that element's sites, in the structure's order.", "Our list of phases has no other structure of this formula, so none was compared.", "r²SCAN puts the magnetic metals Cr, Fe and Co too low in energy beside many of their compounds, so one that has been made can seem unstable, most of all where that element is among its competing phases. In our tests, the formation energies of CoSb, Co₂P, Zr₂Co, HfCo₂, FeGe, FeSi and Cr₃Si lay about 0.1 to 0.2 eV per atom above measured ones, but those of Pt's alloys with Cr or Fe (CrPt₃, FePt, FePt₃ and Fe₃Pt) lay about as far below.", "r²SCAN can give a metal moments that are too large, or that the real one lacks, and can choose the wrong order."], "caution": "Some of these results are doubtful; see the notes after them.", "structure": {"cell": {"a": 5.047, "b": 8.564, "c": 8.669}, "sites": [["Ca", "2a", 0, 0, 0], ["Fe", "4h", 0, 0.2532, 0.5], ["Fe", "8k", 0.25, 0.25, 0.25], ["Ga", "4g", 0, 0.3265, 0], ["Ga", "4i", 0, 0, 0.3432], ["Ga", "4j", 0.5, 0, 0.1833]], "relaxed_in": "r²SCAN", "before_relaxation": {"source": "a calculated one from the Alexandria database", "space_group": "Immm", "cell": {"a": 5.025, "b": 8.519, "c": 8.672}, "sites": [["Ca", "2a", 0, 0, 0], ["Fe", "4h", 0, 0.2542, 0.5], ["Fe", "8k", 0.25, 0.25, 0.25], ["Ga", "4g", 0, 0.3255, 0], ["Ga", "4i", 0, 0, 0.343], ["Ga", "4j", 0.5, 0, 0.1815]]}}, "values": {"formation_energy_eV_per_atom": -0.197, "energy_above_hull_meV_per_atom": 43, "cohesive_energy_eV_per_atom": 3.82, "band_gap_eV": 0.0, "states_at_fermi_level_per_eV_per_atom": 0.54, "unenhanced_sommerfeld_coefficient_mJ_per_K2_per_mol_of_atoms": 1.26, "density_g_per_cm3": 7.03, "volume_Å3_per_atom": 14.41, "magnetic_order": "antiferromagnetic", "kind_of_order_is_decided_in_this_method": false, "net_moment_μB_per_formula_unit": 0.0, "dimensions_of_bonding": 3, "is_polar": false, "nearest_neighbours_Å": {"Fe–Fe": 2.51, "Fe–Ga": 2.55, "Ca–Ga": 2.8}, "neighbours": {"Ca": "8 Ga (2 at 2.80 and 6 at 2.98 Å) and 12 Fe (4 at 3.29 and 8 at 3.30 Å)", "Fe1": "4 Fe at 2.51 Å, 6 Ga (2 at 2.56, 2 at 2.61 and 2 at 2.64 Å) and 2 Ca at 3.29 Å [distorted icosahedron]", "Fe2": "4 Fe (2 at 2.51 and 2 at 2.52 Å), 6 Ga (2 at 2.55, 2 at 2.59 and 2 at 2.61 Å) and 2 Ca at 3.30 Å [distorted icosahedron]", "Ga1": "6 Fe (4 at 2.59 and 2 at 2.61 Å), 1 Ca at 2.80 Å and 7 Ga (1 at 2.97, 2 at 3.12 and 4 at 3.23 Å)", "Ga2": "6 Fe (2 at 2.56 and 4 at 2.61 Å), 7 Ga (1 at 2.72, 2 at 2.88 and 4 at 3.23 Å) and 1 Ca at 2.98 Å", "Ga3": "6 Fe (4 at 2.55 and 2 at 2.64 Å), 5 Ga (2 at 2.88, 2 at 3.12 and 1 at 3.18 Å) and 2 Ca at 2.98 Å"}, "lowest_mixture_of_other_formulas": [{"formula": "Fe3Ga", "space_group": "Pm-3m", "share_of_atoms": 0.615, "formation_energy_eV_per_atom": -0.126, "structure_is_from": "the Materials Project"}, {"formula": "CaGa4", "space_group": "I4/mmm", "share_of_atoms": 0.385, "formation_energy_eV_per_atom": -0.422, "structure_is_from": "the Materials Project"}], "energy_above_that_mixture_meV_per_atom": 43}, "notes_on_the_results": {"notes": ["The formation energy is relative to fcc Ca, ferromagnetic bcc Fe and α-Ga.", "The relaxed crystal is itself among the listed phases, one from Alexandria.", "The magnetic order is undecided, since the lowest states are too close to rank with confidence."]}, "run_times": {"relaxation_and_ground_state": ["The learned potential PET-OMat, first guess at the structure, which DFT may not use (13 atoms): 7 s on 4 vCPUs (Intel Xeon).", "r²SCAN single point, 14 runs: from 13 s (13 atoms, 45 k-points, spin-polarised) to 2.2 min (13 atoms, 256 k-points, spin-polarised, light settings) on 4 vCPUs, summing to 13 min.", "r²SCAN single point, 11 runs (spin-polarised): from 10 s (26 atoms, 128 k-points, light settings) to 34 s (26 atoms, 250 k-points) on 16 vCPUs (AMD EPYC), summing to 4.2 min.", "r²SCAN relaxation, 5 runs (spin-polarised): from 23 s (13 atoms, 256 k-points, 5 steps) to 87 s (13 atoms, 500 k-points, 4 steps) on 16 vCPUs (AMD EPYC), summing to 4.0 min.", "r²SCAN single point (13 atoms, 256 k-points, spin-polarised, light settings): 30 s on 16 vCPUs (AMD EPYC).", "r²SCAN single point with band energies (26 atoms, 250 k-points, bands at 116 k-points, spin-polarised): 70 s on 16 vCPUs (AMD EPYC).", "Together these used 3.5 vCPU-hours."]}}